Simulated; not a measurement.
{"formula": "Hf4CoPd", "space_group": "P4/mcc", "property": "altermagnetism and spin splitting", "method": {"name": "r²SCAN", "program": "dft", "known_error": "Its classing of a given order agreed with a second analysis for all 137 antiferromagnets in our tests, so it is as sure as the calculated order and structure."}, "notes": ["The values leave out spin–orbit coupling.", "The remaining notes are on the crystal's structure and ground state.", "r²SCAN puts the magnetic metals Cr, Fe and Co too low in energy beside many of their compounds, so one that has been made can seem unstable, most of all where that element is among its competing phases."], "caution": "The crystal's structure or ground state is in some doubt; see the notes after the results.", "structure": {"cell": {"a": 6.419, "c": 5.429}, "sites": [["Hf", "8m", 0.1528, 0.3212, 0], ["Co", "2a", 0, 0, 0.25], ["Pd", "2c", 0.5, 0.5, 0.25]], "relaxed_in": "r²SCAN", "starting_structure": "a calculated one from the Alexandria database"}, "values": {"is_altermagnet": false, "largest_spin_moment_within_a_sphere_μB": 0.32}, "ground_state": {"method": "r²SCAN", "program": "dft", "energy_above_hull_meV_per_atom": 57, "magnetic_order": "antiferromagnetic", "kind_of_order_is_decided_in_this_method": false}, "notes_on_the_results": {"notes": ["In the calculated order, spins are opposed in all of the Co–Co pairs at 2.71 Å. The real crystal's pattern can be another.", "It isn't an altermagnet, since a translation takes one spin's atoms to the other's, which makes the two spins' bands the same at every k-point. None of the orders that were searched is one.", "The remaining notes are on the crystal's structure and ground state.", "The magnetic order is undecided, since the lowest states are too close to rank with confidence. DFT often gives a metal weak moments that the real one lacks, so this one's may not be real."]}}